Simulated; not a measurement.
{"formula": "Ba3AsN", "space_group": "C2/m", "property": "refractive index and optical absorption", "method": {"name": "r²SCAN+rVV10 by independent particles, moved to HSE06's gap, without excitons, local fields, phonons or spin–orbit coupling", "program": "dft", "known_error": "In our tests on 54 crystals with direct gaps over 1.2 eV, it missed the refractive index measured below the gap by 3% on average, while Abbe numbers were about a quarter too high, and absorption near the edge was often only half the measured."}, "notes": ["The onsets share the error of HSE06's gap. In our tests on 150 semiconductors to which it gave 1 to 4 eV, HSE06 missed the measured gap by 0.3 eV on average, and was up to about 1 eV too narrow in ionic ones.", "The remaining notes are on the crystal's structure and ground state.", "The gap in r²SCAN+rVV10 is typically 20 to 30% too narrow, by our tests."], "caution": "Some of these results are doubtful; see the notes after them.", "values": {"refractive_index_at_long_wavelengths": 2.89, "electronic_permittivity": 8.36, "refractive_index_at_589_nm": 3.68, "refractive_index_at_589_nm_by_polarisation": {"at 39° from c": 3.36, "along b": 3.69, "at 34° from a": 3.97}, "birefringence_at_long_wavelengths": 0.294, "birefringence_at_589_nm": 0.602, "abbe_number": null, "onset_of_direct_absorption_at_1_per_μm_eV": 1.86, "onset_above_band_gap_eV": 0.28, "onset_of_direct_absorption_at_10_per_μm_eV": 2.2, "direct_absorption_at_589_nm_per_μm": 7.6, "efficiency_of_an_ideal_solar_cell_0.5_μm_thick_by_direct_absorption_percent": 23.4}, "structure": {"cell": {"a": 12.582, "b": 7.268, "c": 6.623, "beta": 95.31}, "sites": [["Ba", "4i", 0.165, 0, 0.302], ["Ba", "8j", 0.0825, 0.2468, 0.7767], ["As", "4i", 0.335, 0, 0.7542], ["N", "2a", 0, 0, 0], ["N", "2c", 0, 0, 0.5]], "relaxed_in": "r²SCAN+rVV10", "starting_structure": "a calculated one from the Alexandria database"}, "ground_state": {"method": "r²SCAN+rVV10", "program": "dft", "energy_above_hull_meV_per_atom": 0, "magnetic_order": "none"}, "notes_on_the_results": {"notes": ["Every transition is moved up by 0.37 eV, which makes the least direct gap 1.58 eV, as in HSE06. That is also its band gap.", "The transition across r²SCAN+rVV10's least direct gap, at Γ, is weak: its Kane energy 2|p|²/m is 0.19 eV, as a mean over polarisations. The first transition at that point whose mean Kane energy is 1 eV or more lies 0.29 eV higher.", "Some polarisation reaches 1 per μm at 1.79 eV, and at 1.97 eV all of them do, a spread of 0.18 eV. The first polarisation lies perpendicular to the bc plane and the last at 16° from c, 77° apart.", "Up to 9 eV, the mean ε₂, smoothed, has peaks of 10 at 2.7 eV and 11 at 3.9 eV.", "Light of 589 nm lies above the direct gap, so the index there is the real part of a complex one, which we haven't tested and which can change fast with the wavelength. The mean index rises by 0.4511 from 656 to 486 nm, for an Abbe number of 5.9, which doesn't count, since the crystal absorbs at or near those wavelengths.", "Sunlight (AM1.5G) offers 26.3 mA/cm² above the band gap of 1.58 eV, of which a film 500 nm thick on a mirror, with no reflection at its front, absorbs 20.0. With only the radiative loss of a perfect absorber with that gap, a film's efficiency would be 23.4%."]}, "run_times": {"this_property": ["HSE06 single point with band energies (10 atoms, 50 k-points, bands at 4 k-points): 25 s on 16 vCPUs (AMD EPYC).", "r²SCAN+rVV10 single point with independent-particle optics, 2 runs (10 atoms, 50 k-points): 28 s (1 k-point for the optics, 47 empty bands) and 12 min (84 empty bands) on 4 vCPUs (AMD EPYC).", "Together these used 57 vCPU-minutes."]}}